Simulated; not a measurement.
{"formula": "Ca2B5O9Cl·H2O", "space_group": "P1", "property": "relaxed structure and formation energy", "method": {"name": "r²SCAN", "program": "dft", "known_error": "On oxides and halides in our tests, it missed measured formation enthalpies by 0.07 eV per atom and volumes by 1% on average. Its competing phases and elements may have used any of our builds. Put on one zero, their energies agreed within 0.13 meV per atom in nine of ten, but about one magnetic run in fifty ended in another state."}, "notes": ["A learned potential took the relaxation's first steps, and DFT finished it. No distortion of lower symmetry was looked for, except any that an order of spins or orbitals brings, so the crystal may be unstable against one.", "The hull is built from a list of measured and predicted phases of these elements, in the same method. Most of those were relaxed by a learned potential and then loosely by DFT, which in a few left the potential's cell as it was.", "A label such as Ca1 counts that element's sites, in the structure's order.", "The gap in r²SCAN is typically 20 to 30% too narrow, by our tests."], "values": {"formation_energy_eV_per_atom": -2.578, "energy_above_hull_meV_per_atom": 0, "cohesive_energy_eV_per_atom": 6.05, "band_gap_eV": 5.8, "gap_is_direct": false, "least_direct_gap_eV": 5.95, "density_g_per_cm3": 2.68, "volume_Å3_per_atom": 10.27, "magnetic_order": "none", "dimensions_of_bonding": 3, "is_polar": true, "nearest_neighbours_Å": {"H–O": 0.97, "B–O": 1.36, "H–Cl": 2.27, "Ca–O": 2.38}, "neighbours": {"Ca1": "6 O at 2.42 to 2.51 Å and 1 Cl at 2.75 Å [1 more O at 3.20 Å]", "Ca2": "7 O at 2.38 to 2.85 Å and 1 Cl at 2.77 Å [1 more O at 3.17 Å]", "H1": "1 O at 0.98 Å, facing 1 Cl at 2.27 Å (O–H···Cl 150°)", "H2": "1 O at 0.97 Å, facing 1 Cl at 2.52 Å (O–H···Cl 143°)", "B1, B3 and B5": "4 O at 1.43 to 1.52 Å", "B2 and B4": "3 O at 1.36 to 1.39 Å", "O1, O3, O4, O5, O6, O7 and O8": "2 B at 1.36 to 1.52 Å (113 to 134° apart) and 1 Ca at 2.38 to 2.53 Å", "O2": "2 B at 1.43 and 1.45 Å (116° apart) and 2 Ca at 2.42 and 2.85 Å", "O9": "2 B at 1.47 Å (115° apart) and 2 Ca at 2.50 and 2.59 Å", "O10": "2 H at 0.97 and 0.98 Å (108° apart) and 2 Ca at 2.50 Å (Ca–O–Ca 108°)", "Cl": "1 H at 2.27 Å (bonded to another atom) and 2 Ca at 2.75 and 2.77 Å (Ca–Cl–Ca 95°)"}, "shortest_distances_of_other_pairs_Å": {"Ca–B": 2.9}, "lowest_mixture_of_other_formulas": [{"formula": "Ca2B5O9Cl", "space_group": "Pnn2", "share_of_atoms": 0.652, "formation_energy_eV_per_atom": -2.842, "structure_is_from": "the Materials Project"}, {"formula": "CaB3O4(OH)3", "space_group": "P2_1/c", "share_of_atoms": 0.228, "formation_energy_eV_per_atom": -2.289, "structure_is_from": "the Materials Project"}, {"formula": "CaCl2·4H2O", "space_group": "P-1", "share_of_atoms": 0.087, "formation_energy_eV_per_atom": -1.406, "structure_is_from": "the Materials Project"}, {"formula": "CaB8O11(OH)4", "space_group": "P2_1", "share_of_atoms": 0.033, "formation_energy_eV_per_atom": -2.362, "structure_is_from": "the Materials Project"}], "energy_above_that_mixture_meV_per_atom": -3}, "measured": ["Measured at 297 K: a = 6.286 Å, b = 6.452 Å, c = 6.559 Å, α = 74.14°, β = 61.60° and γ = 61.28° (Acta Crystallographica C 50, 653, 1994; COD 2009683). The relaxed volume is 0.3% larger. In the measured cell, the relaxed fractional coordinates put every atom but H within 0.05 Å of its measured place, and every H within 0.14 Å. A measured place of H is often rough, above all where it was found with X-rays, which hardly see H and put it too near the atom that it is bonded to.", "Measured: density 2.71 g/cm³ (hilgardite, triclinic, single crystal).", "Measured: density 2.72 g/cm³ (parahilgardite, calculated from X-ray cell).", "Measured: volume 10.24 Å³/atom (297 K, diffraction)."], "structure": {"cell": {"a": 6.272, "b": 6.464, "c": 6.563, "alpha": 74.04, "beta": 61.78, "gamma": 61.38}, "sites": [["Ca", "1a", 0, 0, 0], ["Ca", "1a", 0.1036, 0.5505, 0.5541], ["H", "1a", 0.6847, 0.5184, 1.0169], ["H", "1a", 0.9235, 0.4782, 0.0678], ["B", "1a", 0.0353, 0.0987, 0.5284], ["B", "1a", 0.3916, 0.997, 0.1326], ["B", "1a", 0.5037, 0.8779, 0.463], ["B", "1a", 0.6225, 0.4296, 0.5481], ["B", "1a", 0.6338, 0.0219, 0.6832], ["O", "1a", 0.1344, 0.0335, 0.2903], ["O", "1a", 0.2446, 0.0572, 0.5883], ["O", "1a", 0.4299, 0.9968, 0.9114], ["O", "1a", 0.469, 0.6551, 0.4997], ["O", "1a", 0.5208, 0.2694, 0.5897], ["O", "1a", 0.5857, 0.9441, 0.205], ["O", "1a", 0.7011, 0.8544, 0.5295], ["O", "1a", 0.8682, 0.3576, 0.5415], ["O", "1a", 0.8796, 0.969, 0.7006], ["O", "1a", 0.8769, 0.4339, 0.9694], ["Cl", "1a", 0.2901, 0.5296, 0.0806]], "relaxed_in": "r²SCAN", "before_relaxation": {"source": "a measured one from the Crystallography Open Database", "space_group": "P1", "cell": {"a": 6.286, "b": 6.452, "c": 6.559, "alpha": 74.14, "beta": 61.6, "gamma": 61.28}, "sites": [["Ca", "1a", 0, 0, 0], ["Ca", "1a", 0.1099, 0.5476, 0.5484], ["H", "1a", 0.6999, 0.5296, 0.9914], ["H", "1a", 0.9299, 0.4736, 0.0714], ["B", "1a", 0.0386, 0.0991, 0.5239], ["B", "1a", 0.3961, 0.9952, 0.1273], ["B", "1a", 0.5083, 0.8782, 0.4575], ["B", "1a", 0.6262, 0.4299, 0.5454], ["B", "1a", 0.6386, 0.0217, 0.6777], ["O", "1a", 0.1393, 0.0327, 0.285], ["O", "1a", 0.2479, 0.0595, 0.5832], ["O", "1a", 0.4349, 0.9953, 0.906], ["O", "1a", 0.4727, 0.6556, 0.4966], ["O", "1a", 0.525, 0.2697, 0.5854], ["O", "1a", 0.5905, 0.9422, 0.1985], ["O", "1a", 0.7071, 0.8557, 0.5208], ["O", "1a", 0.8719, 0.3581, 0.5382], ["O", "1a", 0.8841, 0.9681, 0.6959], ["O", "1a", 0.8881, 0.4338, 0.9671], ["Cl", "1a", 0.2978, 0.5272, 0.0754]]}}, "notes_on_the_results": {"notes": ["Through its 6 O and 1 Cl, Ca1 shares edges with 1 Ca and 2 B, and corners with 2 Ca and 6 B. Through its 7 O and 1 Cl, Ca2 shares edges with 1 Ca and 3 B, and corners with 2 Ca and 6 B. Through its 3 to 4 O, each B shares edges with 0 to 2 Ca, and corners with 1 to 5 Ca and 3 to 4 B (B–O–B 113 to 134°).", "The formation energy is relative to fcc Ca, H₂ molecules, α-rhombohedral B, O₂ molecules and Cl₂ molecules.", "Another structure of this formula, a measured one (COD 9000683) in space group Cc, lies 2 meV per atom above the crystal, which counts as a tie, and has nearly the same volume.", "The relaxed crystal is itself among the listed phases, one from the Materials Project, and the Materials Project or the COD lists a sample in its space group.", "No moments survive from a start with parallel spins.", "The band gap is indirect, from the zone-boundary point k = (0.5, 0.5, 0.5) to Γ. The least direct gap lies at Γ. Here k is in the reciprocal axes of the conventional cell."]}, "run_times": {"relaxation_and_ground_state": ["r²SCAN single point, 2 runs (20 atoms): 11 s (4×4×4 k-mesh, spin-polarised) and 14 s (6×6×6 k-mesh) on 16 vCPUs (AMD EPYC).", "r²SCAN relaxation (20 atoms, 4×4×4 k-mesh, 6 steps): 10 s on 16 vCPUs (AMD EPYC).", "r²SCAN single point with band energies, 2 runs (20 atoms, 4×4×4 k-mesh): 13 s (bands at 228 k-points) and 14 s (bands at 51 k-points) on 16 vCPUs (AMD EPYC).", "Together these used 17 vCPU-minutes."]}}